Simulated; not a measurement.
{"step": "Al(CH3)ClF* → Al(CH3)Cl* + F*", "face": "IrAl(110)", "about": "Part of a network of reactions for the thermal atomic layer deposition of IrAl on itself. The slab was cut from the crystal at rev-vdW-DF2's lattice (a = 3.006 Å), and is 6.5 Å thick, with its lowest 50% of atoms held and Al and Ir outermost. In rev-vdW-DF2 it had the lowest surface energy, by only 1 to 3%, of 8 endings of 5 low-index faces that aren't polar, each in its smallest cell, at chemical potentials midway between those of the film's equilibria with its two neighbouring solids. In rev-vdW-DF2's tests of this slab with Cl, CO and an adatom, a finer k-mesh than the energies' moved an energy of adsorption by up to 0.04 eV (2.2%), a wider cell (where the site was the same) by 0.02 eV (1.0%), and more held layers by 0.08 eV (4.1%), where the percentages are of those energies' mean size.", "method": "Plane-wave PAW DFT in our DFT code. rev-vdW-DF2 made the structures and vibrations, from starts that learned potentials proposed, and r²SCAN+rVV10, optB88-vdW and RPBE are single points on those structures. optB88-vdW is close kin to rev-vdW-DF2, so their agreement shows little, and RPBE has no dispersion, so it binds large fragments too weakly. A star marks what is adsorbed. Each fragment is alone in its cell on a clean face, where a film that grows is crowded and rough. Energies are electronic, with no zero-point energy unless they say so. The slab is Al32Ir32, with its lowest 32 atoms held, in a cell of 1.02 nm² by 25 Å, with a dipole correction. Its k-mesh is 2×2 shifted for structures and 3×3 for energies, which are extrapolated from a Gaussian smearing of 0.2 eV. Each energy had a search for lower electronic states. rev-vdW-DF2's also tested for a magnet, and the other methods have spin only where it found one. Wavenumbers are with the slab held still, so by the reduced mass the stretch of a bond to one of its atoms is too low, by up to about half where that atom is much the lighter. Reactants and products are each at their lowest found, and apart, from runs that aren't among those timed here. Free molecules and solids were relaxed in rev-vdW-DF2 too, in cells and meshes of their own, and each method has one cutoff for them and the slab. Atoms count as bonded within 1.22 times the sum of their covalent radii plus 0.1 Å, and hollows of different stacking aren't told apart.", "search": "The learned potential PET-MAD began 18 scans and 40 guesses with the bonds half made, and refined the lowest, which it also tried at 24 other places. Another learned potential climbed from 32 copies of the lowest tops. DFT tried 5 of the lowest paths, and a lower one may exist. Moves between sites and conformers are taken to be faster than the step. One calculator jumped between all these structures, which is the likely cause of any warning on its trajectory's energy.", "known_errors": ["Against 15 barriers of small molecules on Ru, Rh, Ir and NiAl, derived from measurements (three are those of functionals that match molecular beams, one of them RPBE), the mean absolute error was 0.41 eV (46% of the mean size) in rev-vdW-DF2, 0.50 (55%) in r²SCAN+rVV10, 0.35 (39%) in optB88-vdW and 0.16 (18%) in RPBE. On average rev-vdW-DF2 put the 7 from the gas 0.56 eV (77%) too low, the 5 splittings on the surface 0.29 eV (31%) too low and the 3 recombinations 0.28 eV (22%) too high. In rev-vdW-DF2, 29 differences between them of over 0.2 eV (0.87 on average) were 58% off, and 86% had the right sign. So rev-vdW-DF2 missed our pass mark (0.2 eV and 25%, with differences under 50% off and 85% right in sign). RPBE met it. Trends between faces are barely tested. No measured case had a halogen, a precursor or a large ligand, or was on Mo or a silicide.", "In all 26 whole reactions that were checked against tabulated enthalpies (of metal halides, carbonyls and RuO₄), all four methods put the way from the gaseous precursor to the film too far uphill, by a mean 1.6 to 1.9 eV a molecule (47% to 57% of the mean size). Their spread doesn't show this error, and how it's shared among the steps is unknown.", "A random 162 steps were searched again on PET-MAD alone, about three times as hard and from another seed. In rev-vdW-DF2 its top was over 0.1 eV lower (about 14% of a typical barrier) in 24, and that much higher in 11. Only 10 of the lower ones were converged saddles that lead to the products, and those were at most 0.5 eV lower.", "As a test of the program alone, VASP made r²SCAN+rVV10 single points on the same structures for 1099 steps of smaller fragments without spin. Its barriers differed from our DFT code's by a mean 0.004 eV (0.6% of their mean size), and by at most 0.03."], "outcome": "The top is a saddle that was converged on DFT's forces, with a negative curvature along its mode. DFT relaxations from its two sides gave the structures before and after it. Those could stop at 0.05 eV/Å, so either may be a shelf and no true minimum.", "top_above_the_reactants_eV": {"rev-vdW-DF2": 1.05, "r²SCAN+rVV10": 1.09, "optB88-vdW": 1.08, "RPBE": 1.03, "range": "0.06 eV, 6% of their mean size (0.04 eV without RPBE)"}, "top_above_the_free_molecule_eV": {"rev-vdW-DF2": -1.01, "r²SCAN+rVV10": -1.26, "optB88-vdW": -1.01, "RPBE": -0.13, "range": "1.13 eV, 133% of their mean size (0.25 eV without RPBE)", "signs": "agree"}, "reaction_energy_eV": {"rev-vdW-DF2": 0.81, "r²SCAN+rVV10": 0.98, "optB88-vdW": 0.76, "RPBE": 0.64, "range": "0.34 eV, 43% of their mean size (0.22 eV without RPBE)", "signs": "agree"}, "rates": {"about": "By transition-state theory, at kT/h over the highest in free energy of the top and the two sides, with no tunnelling, diffusion or count of equivalent paths. Where two fragments meet, a constant is per site, and is to be multiplied by both coverages. The adsorbate's atoms vibrate harmonically on a rigid slab, with imaginary modes and those under 50 cm⁻¹ raised to that, which understates the entropy of what is loosely bound.", "°C": [200, 300, 400], "forward": {"rev-vdW-DF2_zero_point_change_to_the_top_eV": -0.04, "rev-vdW-DF2_prefactor_over_the_top_at_300_°C_per_s": "7.8e+13", "log10_rate_constant_per_s": {"rev-vdW-DF2": [3.1, 5.0, 6.4], "r²SCAN+rVV10": [2.7, 4.7, 6.1], "optB88-vdW": [2.8, 4.8, 6.2], "RPBE": [3.3, 5.2, 6.6], "range": [0.6, 0.5, 0.5], "range_without_RPBE": [0.4, 0.3, 0.3]}}, "backward": {"rev-vdW-DF2_zero_point_change_to_the_top_eV": -0.02, "rev-vdW-DF2_prefactor_over_the_top_at_300_°C_per_s": "1.1e+13", "log10_rate_constant_per_s": {"rev-vdW-DF2": [10.6, 11.1, 11.4], "r²SCAN+rVV10": [12.1, 12.3, 12.4], "optB88-vdW": [9.8, 10.4, 10.8], "RPBE": [9.1, 9.8, 10.3], "range": [3.0, 2.5, 2.1], "range_without_RPBE": [2.3, 1.9, 1.6]}}, "from_the_gas": {"about": "Of an ideal gas that is trapped at every collision, and then either leaves or takes this step, on 15 sites a nm².", "collisions_per_site_and_s_at_10_Pa": [8200.0, 7500.0, 6900.0], "log10_chance_per_collision": {"rev-vdW-DF2": [0.0, 0.0, 0.0], "r²SCAN+rVV10": [0.0, 0.0, 0.0], "optB88-vdW": [0.0, 0.0, 0.0], "RPBE": [-3.1, -3.1, -3.2], "range": [3.1, 3.1, 3.2], "range_without_RPBE": [0.0, 0.0, 0.0]}}}, "in_rev-vdW-DF2": {"apart": {"Al(CH3)ClF*": "Al to 1 Al and 1 Ir; Cl to 1 Ir; F to 1 Al", "Al(CH3)Cl*": "Al to 2 Al and 2 Ir; Cl to 1 Al", "F*": "F to 1 Al"}, "along_the_path": {"before": {"eV_against_the_top_on_the_structures_mesh": -0.8, "parting_Al1–F7_Å": 1.85, "bonded": "Al to 1 Al and 1 Ir; Cl to 1 Ir; F to 1 Al"}, "top": {"eV_against_the_top_on_the_structures_mesh": 0.0, "parting_Al1–F7_Å": 4.01, "bonded": "Al to 1 Ir; Cl to 1 Ir; F to 2 Al"}, "after": {"eV_against_the_top_on_the_structures_mesh": -0.02, "parting_Al1–F7_Å": 4.15, "bonded": "Al to 1 Ir; Cl to 1 Ir; F to 2 Al"}}, "at_the_top": {"bonds_to_the_slab_Å": {"Al1–Ir(s)": [2.38], "Cl6–Ir(s)": [2.6], "F7–Al(s)": [1.82, 2.27]}, "own_bonds_Å": {"Al1–C2": 1.95, "C2–H3": 1.1, "C2–H4": 1.1, "C2–H5": 1.1, "Al1–Cl6": 2.28}, "bader_charge_e": -0.22, "bader_charges_e": {"Al1": 2.07, "C2": -0.74, "H3": 0.02, "H4": 0.02, "H5": 0.02, "Cl6": -0.7, "F7": -0.9}, "work_function_eV": {"clean": 5.22, "with_it": 4.95}, "d_band_centre_of_the_bonded_atoms_when_clean_eV": -1.69, "largest_move_of_a_slab_atom_Å": 0.16, "wavenumbers_cm-1": "20i 25 32 52 67 72 117 157 165 263 343 391 618 650 668 1173 1391 1394 2932 3006 3026", "structure_Å": "Al1 0.00 0.00 2.17; C2 -0.54 -0.66 3.92; H3 0.25 -0.55 4.67; H4 -0.83 -1.72 3.85; H5 -1.43 -0.10 4.27; Cl6 1.35 1.82 2.43; F7 -3.74 -1.26 1.43; Ir(s) -0.29 -0.38 -0.17; Ir(s) 1.42 2.10 -0.16; Al(s) -4.62 -2.80 0.01; Al(s) -2.87 -0.36 0.10"}}, "notes": ["No barrier was sought between the gas and its adsorbed state."], "run_times": ["a search for a fragment's poses with the learned potential PET-MAD (71 atoms): 308 s on 16 vCPUs (Intel Xeon).", "a search for a step's saddles with the learned potential PET-MAD (71 atoms): 559 s on 16 vCPUs (AMD EPYC).", "rev-vdW-DF2 search for a saddle and its ends in our DFT code, with the learned potential PET-MAD choosing the steps, 2 runs (71 atoms): 385 to 2,538 s each on 16 vCPUs (AMD EPYC, Intel Xeon).", "rev-vdW-DF2 relaxation of a slab in our DFT code (64 atoms): 18 s on 16 vCPUs (AMD EPYC).", "rev-vdW-DF2 single point on a slab in our DFT code, with a search for lower electronic states, 3 runs (64 to 71 atoms): 13 to 187 s each on 16 vCPUs (AMD EPYC).", "r²SCAN+rVV10 single point on a slab in our DFT code, with a search for lower electronic states, 2 runs (64 to 71 atoms): 79 to 102 s each on 16 vCPUs (AMD EPYC).", "optB88-vdW single point on a slab in our DFT code, with a search for lower electronic states, 2 runs (64 to 71 atoms): 30 to 37 s each on 16 vCPUs (AMD EPYC).", "RPBE single point on a slab in our DFT code, with a search for lower electronic states, 2 runs (64 to 71 atoms): 19 to 80 s each on 16 vCPUs (AMD EPYC, Intel Xeon).", "searches for saddles and their ends with a learned potential, and not DFT (71 atoms): 10 s on one shared H100.", "rev-vdW-DF2 force constants of an adsorbate by finite differences in our DFT code, 2 runs (71 atoms): 178 to 325 s each on 16 vCPUs (AMD EPYC)."]}